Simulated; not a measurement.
{"formula": "Zr2Pt2Ag", "space_group": "P4/mbm", "property": "Bader charges", "method": {"name": "r²SCAN, with Bader's analysis of the density", "program": "our DFT code", "known_error": "In our tests on over 100 crystals, our DFT code's and VASP's mean charges of an element differed by 0.01 e in the median, and by about 0.3 e at most, in perchlorates, where our DFT code's match a calculation with all the electrons."}, "notes": ["A Bader charge is not an oxidation state: in a salt it's usually smaller, and in an alloy it also counts how the atoms share the space.", "Our own script averages the atoms' charges, and gives any maximum of the density on a bond between two like atoms of a non-metal or metalloid to those atoms.", "Electrons between the atoms, as in an electride, count as an atom's unless the density has a maximum there.", "The values leave out spin–orbit coupling."], "values": {"mean_charges_e": {"Zr": 1.8, "Pt": -1.64, "Ag": -0.33}, "mean_basin_volumes_Å3": {"Zr": 13.4, "Pt": 23.6, "Ag": 21.1}}, "structure": {"cell": {"a": 7.58, "c": 3.314}, "sites": [["Zr", "4g", 0.1673, 0.6673, 0], ["Pt", "4h", 0.3677, 0.8677, 0.5], ["Ag", "2b", 0, 0, 0.5]], "relaxed_in": "r²SCAN", "starting_structure": "a calculated one from the Open Quantum Materials Database"}, "ground_state": {"method": "r²SCAN", "program": "our DFT code", "energy_above_hull_meV_per_atom": 93, "magnetic_order": "none"}, "run_times": {"this_property": ["Our DFT code, r²SCAN single point with Bader charges (10 atoms, 450 k-points): 69 s on 4 vCPUs (Intel Xeon)."]}}